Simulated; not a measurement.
{"formula": "BiSbTe3", "space_group": "P2_1/m", "property": "lattice thermal conductivity", "of": {"temperature_K": 300}, "method": {"name": "the phonons' Boltzmann equation with three-phonon, four-phonon and isotope scattering, and wave-like tunnelling between branches, on forces from r²SCAN+rVV10", "program": "The DFT code, phono3py 4.13 and FourPhonon 1.3, with our own scripts for the force constants", "known_error": "In our test of r²SCAN near 300 K on 7 crystals with such strongly damped phonons, it was typically a factor of 1.4 from the measured value, and mostly too low."}, "notes": ["Bi and Sb are ordered here on sites with like surroundings, over which a real sample may mix them at random. The conductivity is the ordered model's. Scattering by disorder is left out, so the disordered alloy's may be several times lower, above all where it mixes unlike masses.", "The conductivity is a mean over directions, for the perfect lattice as it is at 0 K, whether or not that survives to this temperature.", "The force constants were fitted to the forces in 142 randomly displaced supercells, with Born charges found by perturbation theory with r²SCAN.", "The strongest bonds set the cubic forces' share, which says little of a loosely held atom.", "The carriers' medians are weighted by the heat that each mode carries, and that of the free path needn't be the product of the other two. These medians follow whichever modes still carry the heat, so more scattering can raise them.", "Branches are counted from the lowest at each wavevector.", "The phonons' mesh has 945 wavevectors, and a listed mode's share of the heat is that of all its equivalent wavevectors together. The modes nearest Γ also stand for the longer waves that the mesh misses, so their shares, and those of the lowest frequencies, depend on the mesh.", "Tunnelling between branches is in the conductivity, and is left out of the shares of the heat and of the medians.", "The grains' walls are taken to scatter every phonon. The values by axis within one grain have the bulk crystal's tunnelling.", "An element's sites are numbered in the order in which the structure lists them.", "Wavevectors q are in the reciprocal axes of the conventional cell.", "The vibrations are calculated without spin–orbit coupling, which can shift them with such heavy atoms.", "The remaining notes are on the crystal's structure and ground state.", "The ground state's two gaps alone don't show whether spin–orbit coupling has inverted the bands.", "Without spin–orbit coupling, the gap in r²SCAN+rVV10 of a compound of Pb, Bi or Po can be far wider than the real one, as it is in PbTe and Bi₂Te₃.", "With spin–orbit coupling a gap in r²SCAN+rVV10 is usually too narrow, unless the bands are inverted, so it needn't be nearer the real one than the gap without."], "caution": "Some of these results are doubtful; see the notes after them.", "values": {"conductivity_W_per_m_K": 0.76, "conductivity_by_axis_W_per_m_K": {"a": 0.6, "b": 1.0, "c": 0.62}, "principal_conductivities_W_per_m_K": [0.54, 0.71, 1.0], "isotopically_pure_conductivity_W_per_m_K": 0.76, "conductivity_in_100_nm_grains_W_per_m_K": 0.59, "conductivity_by_axis_within_one_100_nm_grain_W_per_m_K": {"a": 0.44, "b": 0.84, "c": 0.46}, "frequency_below_which_heat_is_carried_in_100_nm_grains_cm-1": {"50%": 25, "90%": 102}, "percent_of_heat_by_the_lowest_three_branches_in_100_nm_grains": 57, "lattice_thermal_diffusivity_mm2_per_s": 0.66, "isochoric_heat_capacity_MJ_per_m3_K": 1.15, "heat_carriers": {"median_free_path_nm": 19, "median_speed_km_per_s": 1.2, "median_lifetime_ps": 15, "percent_of_heat_capacity_that_carries_half_the_heat": 0.74}, "frequency_below_which_heat_is_carried_cm-1": {"50%": 19, "90%": 85}, "percent_of_heat_by_frequency_cm-1": {"0 to 20": 54, "20 to 40": 21, "40 to 60": 9, "60 to 80": 4, "80 to 100": 4, "100 to 120": 3, "over 120": 4}, "percent_of_heat_by_branch": {"1": 25, "2": 23, "3": 20, "4": 5, "5": 3, "6": 2, "7 to 30": 22}, "modes_that_carry_the_most_heat": [{"branch": 3, "at": "q = (0, 1/15, 0)", "equivalent_wavevectors": 2, "frequency_cm-1": 15, "speed_km_per_s": 2.8, "lifetime_ps": 40, "percent_of_heat": 2.6}, {"branch": 1, "at": "q = (0, 1/15, 0)", "equivalent_wavevectors": 2, "frequency_cm-1": 6, "speed_km_per_s": 1.2, "lifetime_ps": 220, "percent_of_heat": 2.6}, {"branch": 3, "at": "q = (1/9, 0, 0)", "equivalent_wavevectors": 2, "frequency_cm-1": 12, "speed_km_per_s": 2.2, "lifetime_ps": 59, "percent_of_heat": 2.3}, {"branch": 3, "at": "q = (0, 0, 1/7)", "equivalent_wavevectors": 2, "frequency_cm-1": 11, "speed_km_per_s": 2.5, "lifetime_ps": 54, "percent_of_heat": 2.2}, {"branch": 2, "at": "q = (1/9, 0, 0)", "equivalent_wavevectors": 2, "frequency_cm-1": 7, "speed_km_per_s": 1.5, "lifetime_ps": 120, "percent_of_heat": 2.1}, {"branch": 2, "at": "q = (1/9, 0, −1/7)", "equivalent_wavevectors": 2, "frequency_cm-1": 7, "speed_km_per_s": 1.2, "lifetime_ps": 190, "percent_of_heat": 1.9}, {"branch": 2, "at": "q = (0, 1/15, 1/7)", "equivalent_wavevectors": 4, "frequency_cm-1": 11, "speed_km_per_s": 1.5, "lifetime_ps": 58, "percent_of_heat": 1.7}, {"branch": 1, "at": "q = (1/9, 1/15, 0)", "equivalent_wavevectors": 4, "frequency_cm-1": 10, "speed_km_per_s": 1.4, "lifetime_ps": 59, "percent_of_heat": 1.6}], "heat_capacity_weighted_anharmonic_linewidth_percent_of_frequency": 5.4, "cubic_forces_at_classical_thermal_displacements_percent_of_harmonic": 22, "four_phonon_percent_of_heat_carrying_phonons_scattering": 9, "tunnelling_percent_of_conductivity": 20}, "measured": ["Measured on BiSbTe3 (R-3m): thermal conductivity 1 W/(m K) (lattice part, p-type).", "Measured on BiSbTe3 (R-3m): thermal conductivity 0.6 W/(m K) (single crystal, in the basal plane, 298 K, lattice part, p-type)."], "structure": {"cell": {"a": 7.435, "b": 4.305, "c": 11.295, "beta": 100.95}, "sites": [["Bi", "2e", 0.1388, 0.25, 0.1425], ["Sb", "2e", 0.2649, 0.25, 0.5002], ["Te", "2e", 0.5365, 0.25, 0.3373], ["Te", "2e", 0.7418, 0.25, 0.0193], ["Te", "2e", 0.9635, 0.25, 0.6655]], "relaxed_in": "r²SCAN+rVV10", "starting_structure": "a calculated one from the Alexandria database"}, "ground_state": {"method": "r²SCAN+rVV10", "program": "dft", "energy_above_hull_meV_per_atom": 40, "magnetic_order": "none"}, "notes_on_the_results": {"notes": ["The direction of the lowest principal value lies 36° from a.", "The conductivity would be 8% higher without four-phonon scattering, and 1% lower in the relaxation-time approximation.", "Our own correction for the longest sound waves, which phono3py's mesh samples poorly, gives 11% of the conductivity.", "Tunnelling isn't calculated again for the mean values without four-phonon scattering, with one isotope of each element and in grains, but is held at 0.15 W/(m K).", "By the fitted force constants, the lowest optical mode at Γ is 29 cm⁻¹, with 51% of its kinetic energy on Bi and 42% on Te (33% on Te2); and the lowest mode of the waves that double the cell, at q = (0, 0, 1/2), is 15 cm⁻¹, moving the atoms mostly along a, with 58% of its kinetic energy on Te (23% on Te3 and 21% on Te1), 27% on Sb and 15% on Bi. Under 40 cm⁻¹ the fit can be off by tens of cm⁻¹, and can hide a weak instability.", "At 300 K its phonons are strongly damped. Heat then also shifts their frequencies, which is left out, and can change the value by a third or more.", "A separate calculation of its harmonic spectrum, by frozen waves, found no imaginary mode at its own wavevectors.", "The remaining notes are on the crystal's structure and ground state.", "Another structure of this formula, one from the Materials Project in space group R3m, lies 34 meV per atom below the crystal."]}, "run_times": {"this_property": ["Drawing of randomly displaced supercells: 1 s on 4 vCPUs (AMD EPYC).", "r²SCAN+rVV10 single point, 146 runs: from 9 s (30 atoms, 8 k-points) to 38 s (50 atoms, 6 k-points) on 16 vCPUs (AMD EPYC), summing to 46 min.", "r²SCAN DFPT permittivity and Born charges with their ground state (10 atoms, 120 k-points, further k-points of its own for the field's response): 2.1 min on 16 vCPUs (AMD EPYC).", "phono3py and FourPhonon, phonon Boltzmann transport with three-phonon scattering and randomly sampled four-phonon processes, after a fit of force constants to given forces (10 atoms, 945 three-phonon q-points): 7.0 min on 16 vCPUs (AMD EPYC).", "Together these used 15 vCPU-hours."]}}